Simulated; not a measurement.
{"material": "amorphous Hf₈₇Sc₈Si₅ oxide", "family": "amorphous high-κ oxides", "design": {"base": "Hf", "second": "Si", "second_percent": 5, "third": "Sc", "third_percent": 8, "fourth": null, "fourth_percent": 0, "nitrogen": 0}, "nominal_atomic_percent": {"Hf": 29.39, "O": 66.22, "Sc": 2.7, "Si": 1.69}, "method": "One cell of this glass, which learned potentials quenched from the melt and DFT then relaxed. One cell's values scatter about the glass's. Springs kept the hot anions from pairing. So fast a quench leaves more disorder than a real glass has, and the composition may really crystallise or unmix. VASP then calculated the cells in r²SCAN+rVV10 at one k-point, without spin. A cell counts as relaxed if no force is over 0.15 eV/Å. A learned potential proposes how the ions follow a strain or a field, and directions in which it slides are pinned. That can leave one cell's modulus a fifth too high. The moduli are Voigt's averages, an upper bound. Neighbours are counted within 1.32 times the cation's usual distance to its three nearest anions, and their means are over the cations. The mean bond length averages each kind of bond's median. The formation energy is from the elements' crystals and molecules, whose runs had their own cutoff and k-meshes, with no correction. The electrons' responses are plain r²SCAN's. The spectrum is of independent electrons on a finer mesh, with the empty bands raised by HSE06's shift. Tauc's line is fitted where α is 30,000 to 200,000 per cm, and no gap is given where it ends well below the cells' lowest transitions. The index is at 633 nm, from ε∞ in a finite field, with that spectrum's dispersion.", "check_against_measurements": {"summary": "Against measurements on dense films and bulk glasses of oxides and oxynitrides, this method's mean error, and its root-mean-square error in a change, were: density 1% low and 5% (45 cases); Young's modulus 18% low and 21% (29 cases); index 1% high and 3% (34 cases); dielectric constant κ 3% low and 37% (76 cases); Tauc gap 13% low and 23% (31 cases, and 1 with no value). Over amorphous materials of all sorts, they were 1% high and 2% for 50 bond lengths, and 1% high and 13% for 53 coordination numbers. No formation energy or thermal conductivity was compared.", "properties": {"density": {"bar": "met", "least_change_taken_as_resolved": "12%"}, "Young's modulus": {"bar": "missed, with an error in a change of 21% (23% among films), against a bar of 11% and 64% for predicting no change", "least_change_taken_as_resolved": "26%"}, "refractive index": {"bar": "missed, with an error in a change of 4.1% among films, against a bar of 3.5% and 19% for predicting no change", "least_change_taken_as_resolved": "7%"}, "dielectric constant κ": {"bar": "missed, with an error in a change of 37% (45% among films), against a bar of 15% and 90% for predicting no change", "least_change_taken_as_resolved": "57%"}, "Tauc gap": {"bar": "missed, with an error in a change of 23%, against a bar of 9% and 39% for predicting no change", "least_change_taken_as_resolved": "26%"}, "mean bond length": {"bar": "missed, with an error in a change of 2.7% among films, against a bar of 2% and 22% for predicting no change", "least_change_taken_as_resolved": "4%"}, "mean coordination number": {"bar": "missed, with an error in a change of 13% (15% among films), against a bar of 10% and 69% for predicting no change", "least_change_taken_as_resolved": "17%"}}}, "atoms_in_the_cell": {"Hf": 29, "O": 66, "Sc": 4, "Si": 1}, "density_g_per_cm3": 8.656, "youngs_modulus_gpa": 145.894, "mean_coordination": 6.235, "mean_bond_length_angstrom": 2.088, "formation_energy_ev_per_atom": -3.704, "static_dielectric_constant": 16.395, "refractive_index": 2.068, "tauc_gap_ev": 5.484, "bulk_modulus_gpa": 140.116, "shear_modulus_gpa": 54.994, "electronic_dielectric_constant": 4.156, "hse06_gap_between_levels_at_gamma_ev": 5.381, "failures": [], "structure_from_the_learned_potential": {"cubic_cell_side_angstrom": 10.758, "positions_angstrom": {"Hf": [[0.586, 2.253, 4.326], [9.153, 1.913, 1.782], [2.864, 5.568, 4.561], [3.992, 0.198, 4.182], [1.896, 0.293, 6.708], [9.389, 3.63, 9.773], [4.727, 3.136, 10.656], [0.818, 7.252, 2.725], [1.466, 8.268, 8.629], [7.31, 6.233, 6.526], [7.28, 1.364, 4.19], [5.574, 3.763, 5.229], [8.758, 4.72, 3.726], [0.237, 5.048, 6.307], [10.353, 8.025, 5.807], [5.437, 5.556, 1.974], [1.999, 0.408, 1.004], [10.157, 9.644, 0.039], [1.273, 3.534, 1.395], [9.175, 2.259, 6.917], [7.383, 1.089, 9.305], [3.812, 8.509, 1.98], [6.159, 6.596, 9.785], [1.837, 3.043, 8.9], [2.605, 6.006, 0.194], [9.333, 6.617, 8.911], [4.499, 8.61, 6.573], [3.847, 5.39, 7.576], [4.383, 10.67, 9.177]], "O": [[5.451, 7.418, 2.627], [0.193, 1.362, 6.196], [5.312, 10.111, 2.429], [7.063, 5.095, 4.825], [3.613, 10.103, 0.204], [8.275, 0.529, 7.461], [3.743, 4.065, 9.119], [2.887, 7.136, 3.226], [5.78, 4.853, 6.958], [4.634, 4.816, 3.66], [0.365, 8.773, 4.038], [7.731, 7.591, 10.435], [9.33, 5.449, 10.615], [3.422, 6.836, 6.118], [10.205, 8.346, 1.604], [7.409, 5.52, 2.25], [6.599, 10.423, 4.986], [7.983, 8.513, 2.741], [6.357, 7.878, 5.848], [9.425, 1.052, 3.842], [5.787, 9.803, 7.936], [5.263, 1.785, 1.306], [8.017, 2.862, 8.458], [5.983, 4.771, 0.003], [6.163, 10.557, 10.594], [9.755, 4.814, 7.983], [0.955, 6.479, 4.949], [2.61, 2.167, 0.047], [3.831, 10.571, 6.176], [8.577, 7.903, 7.404], [10.584, 7.96, 9.763], [7.515, 0.538, 2.113], [2.569, 6.657, 9.032], [7.364, 2.537, 5.77], [3.664, 4.437, 1.14], [1.318, 4.48, 10.276], [9.803, 3.577, 5.383], [10.537, 2.602, 0.39], [10.666, 2.524, 8.493], [2.231, 1.055, 4.826], [2.722, 10.173, 2.635], [7.819, 3.008, 3.008], [3.73, 4.186, 5.894], [10.542, 0.189, 1.599], [5.342, 1.745, 9.205], [4.352, 8.959, 4.467], [1.469, 4.021, 4.704], [1.709, 1.92, 2.501], [10.34, 3.394, 2.76], [4.516, 6.912, 0.438], [1.797, 4.463, 7.452], [2.699, 1.254, 8.268], [2.055, 7.806, 0.976], [3.177, 9.272, 8.156], [1.443, 5.435, 1.936], [0.305, 6.916, 7.49], [9.85, 6.154, 2.883], [8.744, 10.616, 9.994], [0.815, 9.345, 6.94], [5.236, 1.89, 4.251], [8.937, 9.296, 5.213], [9.21, 6.168, 5.562], [1.149, 10.192, 10.076], [5.074, 7.068, 8.169], [7.477, 5.813, 8.509], [8.031, 2.369, 0.102]], "Sc": [[6.394, 8.696, 3.866], [8.577, 6.996, 1.487], [9.533, 9.716, 3.255], [7.571, 9.582, 6.7]], "Si": [[6.048, 0.365, 1.354]]}}, "structure_relaxed_by_dft": {"cubic_cell_side_angstrom": 10.73, "positions_angstrom": {"Hf": [[0.579, 2.227, 4.315], [9.121, 1.907, 1.763], [2.855, 5.543, 4.538], [3.993, 0.197, 4.171], [1.902, 0.278, 6.691], [9.357, 3.619, 9.751], [4.717, 3.125, 10.637], [0.824, 7.241, 2.72], [1.453, 8.252, 8.611], [7.287, 6.206, 6.515], [7.253, 1.359, 4.175], [5.555, 3.748, 5.227], [8.744, 4.701, 3.714], [0.237, 5.03, 6.283], [10.33, 8.001, 5.789], [5.427, 5.542, 1.975], [1.99, 0.405, 1.011], [10.127, 9.628, 0.029], [1.28, 3.533, 1.4], [9.16, 2.25, 6.9], [7.347, 1.089, 9.257], [3.811, 8.491, 1.972], [6.144, 6.579, 9.757], [1.835, 3.034, 8.88], [2.604, 5.994, 0.192], [9.318, 6.593, 8.877], [4.48, 8.576, 6.54], [3.815, 5.383, 7.558], [4.358, 10.65, 9.144]], "O": [[5.461, 7.405, 2.602], [0.215, 1.372, 6.203], [5.299, 10.081, 2.426], [7.053, 5.066, 4.828], [3.604, 10.071, 0.202], [8.258, 0.522, 7.433], [3.734, 4.068, 9.106], [2.9, 7.11, 3.204], [5.75, 4.854, 6.947], [4.64, 4.815, 3.667], [0.373, 8.763, 4.037], [7.706, 7.578, 10.407], [9.314, 5.442, 10.591], [3.394, 6.827, 6.1], [10.193, 8.332, 1.6], [7.399, 5.515, 2.26], [6.556, 10.398, 4.974], [7.965, 8.507, 2.703], [6.338, 7.852, 5.829], [9.405, 1.051, 3.846], [5.772, 9.795, 7.91], [5.244, 1.775, 1.311], [7.996, 2.857, 8.427], [5.969, 4.753, 0.019], [6.141, 10.525, 10.555], [9.728, 4.788, 7.955], [0.962, 6.47, 4.939], [2.602, 2.163, 0.045], [3.832, 10.541, 6.158], [8.55, 7.869, 7.385], [10.546, 7.942, 9.74], [7.5, 0.53, 2.107], [2.569, 6.643, 9.001], [7.337, 2.52, 5.763], [3.643, 4.416, 1.156], [1.315, 4.47, 10.26], [9.765, 3.56, 5.363], [10.508, 2.597, 0.388], [10.641, 2.517, 8.483], [2.22, 1.032, 4.813], [2.715, 10.142, 2.63], [7.792, 2.997, 2.995], [3.706, 4.173, 5.879], [10.517, 0.197, 1.59], [5.319, 1.753, 9.182], [4.343, 8.922, 4.443], [1.451, 4.006, 4.702], [1.705, 1.905, 2.5], [10.309, 3.383, 2.751], [4.505, 6.893, 0.432], [1.791, 4.458, 7.441], [2.711, 1.258, 8.238], [2.041, 7.793, 0.963], [3.154, 9.262, 8.119], [1.449, 5.425, 1.956], [0.307, 6.887, 7.473], [9.835, 6.145, 2.883], [8.721, 10.621, 9.975], [0.789, 9.321, 6.927], [5.218, 1.894, 4.23], [8.883, 9.24, 5.175], [9.192, 6.145, 5.546], [1.149, 10.164, 10.033], [5.065, 7.064, 8.144], [7.46, 5.779, 8.499], [7.987, 2.374, 0.099]], "Sc": [[6.397, 8.661, 3.858], [8.569, 6.98, 1.478], [9.513, 9.693, 3.238], [7.543, 9.549, 6.681]], "Si": [[6.033, 0.355, 1.346]]}}, "run_times": ["melt and quench on the learned potential PET-MAD-S 1.6 (with VASP's single points, to correct its pressure), 6 runs (98 to 101 atoms): 7,156 to 13,782 s each on 4 vCPUs (AMD EPYC).", "r²SCAN+rVV10 relaxation in VASP, 6 runs (98 to 101 atoms): 455 to 1,353 s each on 16 vCPUs (AMD EPYC).", "r²SCAN response to a field in VASP, 4 runs (98 to 101 atoms): 1,001 to 2,722 s each on 16 vCPUs (AMD EPYC, Intel Xeon).", "r²SCAN+rVV10 force constants in VASP, 4 runs (98 to 101 atoms): 554 to 1,169 s each on 16 vCPUs (AMD EPYC, Intel Xeon).", "r²SCAN+rVV10 elastic constants in VASP, 6 runs (98 to 101 atoms): 1,002 to 1,592 s each on 16 vCPUs (AMD EPYC, Intel Xeon).", "HSE06 levels in VASP, 4 runs (98 to 101 atoms): 250 to 500 s each on 16 vCPUs (AMD EPYC).", "r²SCAN optical spectrum in VASP, 4 runs (98 to 101 atoms): 351 to 869 s each on 16 vCPUs (AMD EPYC)."]}